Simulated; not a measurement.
{"material": "monolayer MoSSe (S side down) on In(001)", "family": "contacts to monolayer semiconductors", "design": {"channel": "S-down-MoSSe", "contact": "In", "face": "(001)"}, "system": "monolayer MoSSe (S side down) on In(001)", "channel": "MoSSe (S side down)", "contact": "In", "contact_structure": "body-centred tetragonal", "contact_face": "(001)", "method": "One unstrained sheet on a slab of the contact, relaxed in r²SCAN+rVV10 by our DFT code, with 0.1 eV of Gaussian smearing, from a structure that the learned potential PET-MAD had chosen and relaxed. The free sheet's HSE06 band edges, with spin–orbit shifts from r²SCAN in VASP, are placed by the electrostatic potential at the sheet's innermost atoms. The values are the cells' weighted mean.", "check_against_measurements": {"summary": "Against published spectra of 18 monolayers on clean conductors (such as those of Bruix et al.), hole barriers were 0.20 eV off (root mean square, and 0.64 at worst), and the change from one channel to another 0.13 eV off, while three monolayer transistors' electron barriers (Xing et al. and Liu et al.) were 0.16 to 0.63 eV under the calculated ones. The change from one contact to another is much less sure: in those spectra it was 0.23 eV off, no better than predicting no change (0.20), and in devices, mostly of thicker flakes that were calculated as one sheet, it was 0.34 eV off against 0.42, a gain that rests on one laboratory's series, with only 5 of 14 large calculated changes measured at half their size or more. One more measured contact gave no result, as its relaxation didn't settle. A later comparison, with one spectrum each of MoSSe, WSSe, PtTe₂, phosphorene, arsenene and PbI₂ (such as that of Sakano et al.), was worse: their hole barriers were 0.38 eV off (0.73 for phosphorene), and a change of channel 0.41 eV, against 0.73 for predicting none. Beyond those, only the dichalcogenides of Mo and W, PtSe₂, InSe and GaSe were compared. The other properties, the metallic compounds and most of the other contacts weren't.", "properties": {"electron barrier": {"bar": "missed, with an error of 0.23 eV in a change of contact in spectra, against 0.20 for predicting no change, though it met the bar in devices and, over all the spectra, for a change of channel", "least_change_taken_as_resolved": "0.45 eV"}, "hole barrier": {"bar": "missed, with an error of 0.23 eV in a change of contact in spectra, against 0.20 for predicting no change, though it met the bar in devices and, over all the spectra, for a change of channel", "least_change_taken_as_resolved": "0.45 eV"}}, "failed": {"a barrier's change between two contacts, against spectra": "an error in a change of 0.23 eV, against a bar of 0.40 and 0.20 for predicting no change, though it beat that against devices"}}, "limits": "This is an ideal, clean and static contact to an undoped sheet, unlike a metal that is evaporated straight onto one. The free sheet's edges are moved rigidly, which leaves out the contact's screening of the gap and the mixing of their states. Barriers read from transistors can be far lower. Only pure Fe, Co and Ni have spin, and no charge density wave is looked for, though a contact's free top layer can relax into one. The sheet can shift one thin slab's work function by up to about 0.3 eV.", "notes": ["its edges are moved with the potential at its middle, so once carriers enter a band that lies on one side, the barriers can be off by about 0.3 eV"], "definitions": "The electron barrier is the sheet's conduction edge less the Fermi level, and the hole barrier the Fermi level less its valence edge. The spacing is between the two facing planes of atoms. The work of separation parts the two without letting either relax.", "free_sheet": {"structure": "Janus 2H", "lattice_A": [3.237, 3.237], "ionisation_energy_eV": 6.376, "electron_affinity_eV": 4.429}, "values": {"electron_barrier_eV": 0.267, "hole_barrier_eV": 1.68, "work_function_of_slab_underside_eV": 4.087, "vacuum_level_change_on_adding_sheet_eV": -0.099, "rigid_work_of_separation_J_per_m2": 0.445, "spacing_between_outer_planes_A": 3.066}, "cells": [{"contact_thickness": "4 planes", "contact_strains": [0.0083, -0.0021], "area_A2": 72.58, "weight": 0.5, "values": {"electron_barrier_eV": 0.25, "hole_barrier_eV": 1.698, "work_function_of_slab_underside_eV": 4.077, "vacuum_level_change_on_adding_sheet_eV": -0.106, "rigid_work_of_separation_J_per_m2": 0.438, "spacing_between_outer_planes_A": 3.066}, "largest_force_eV_per_A": 0.023, "structure_from_learned_potential": {"cell_A": [[3.237, 0.0, 0.0], [0.0, 22.424, 0.0], [0.0, 0.0, 27.754]], "symbols": ["Mo", "S", "Se", "Mo", "S", "Se", "Mo", "S", "Se", "Mo", "S", "Se", "Mo", "S", "Se", "Mo", "S", "Se", "Mo", "S", "Se", "Mo", "S", "Se", "In", "In", "In", "In", "In", "In", "In", "In", "In", "In", "In", "In", "In", "In", "In", "In", "In", "In", "In", "In", "In", "In", "In", "In", "In", "In", "In", "In"], "positions_A": [[2.299, 14.566, 19.049], [2.301, 16.439, 17.531], [2.297, 16.429, 20.743], [3.915, 17.369, 19.06], [3.914, 19.242, 17.544], [3.915, 19.235, 20.752], [2.297, 20.174, 19.068], [2.299, 22.042, 17.54], [2.296, 22.043, 20.754], [3.915, 22.976, 19.067], [3.918, 24.845, 17.537], [3.916, 24.849, 20.748], [2.298, 25.782, 19.06], [2.297, 27.646, 17.524], [2.297, 27.652, 20.741], [3.915, 28.582, 19.053], [3.92, 30.448, 17.517], [3.918, 30.453, 20.733], [2.299, 31.384, 19.046], [2.299, 33.252, 17.515], [2.297, 33.251, 20.731], [3.915, 34.184, 19.046], [3.916, 36.057, 17.523], [3.917, 36.051, 20.733], [0.126, 19.213, 14.494], [-0.102, 16.057, 14.46], [0.098, 12.871, 14.477], [-0.048, 9.638, 14.456], [-0.06, 6.371, 14.457], [0.129, 3.136, 14.484], [-0.093, -0.054, 14.456], [1.618, 17.619, 11.918], [1.618, 14.416, 11.918], [1.618, 11.212, 11.918], [1.618, 8.009, 11.918], [1.618, 4.805, 11.918], [1.618, 1.602, 11.918], [1.618, 20.822, 11.918], [3.237, 16.017, 9.476], [3.237, 12.814, 9.476], [3.237, 9.61, 9.476], [3.237, 6.407, 9.476], [3.237, 3.204, 9.476], [3.237, 0.0, 9.476], [3.237, 19.221, 9.476], [1.618, 14.416, 7.0], [1.618, 11.212, 7.0], [1.618, 8.009, 7.0], [1.618, 4.805, 7.0], [1.618, 1.602, 7.0], [1.618, 20.822, 7.0], [1.618, 17.619, 7.0]]}, "structure_after_dft": {"cell_A": [[3.237, 0.0, 0.0], [0.0, 22.424, 0.0], [0.0, 0.0, 27.754]], "symbols": ["Mo", "S", "Se", "Mo", "S", "Se", "Mo", "S", "Se", "Mo", "S", "Se", "Mo", "S", "Se", "Mo", "S", "Se", "Mo", "S", "Se", "Mo", "S", "Se", "In", "In", "In", "In", "In", "In", "In", "In", "In", "In", "In", "In", "In", "In", "In", "In", "In", "In", "In", "In", "In", "In", "In", "In", "In", "In", "In", "In"], "positions_A": [[2.303, 14.568, 19.074], [2.303, 16.446, 17.558], [2.302, 16.428, 20.783], [3.92, 17.372, 19.094], [3.92, 19.243, 17.572], [3.92, 19.238, 20.795], [2.303, 20.175, 19.101], [2.302, 22.039, 17.567], [2.302, 22.049, 20.791], [3.92, 22.978, 19.093], [3.921, 24.839, 17.552], [3.92, 24.858, 20.775], [2.302, 25.782, 19.074], [2.3, 27.642, 17.528], [2.3, 27.661, 20.753], [3.918, 28.584, 19.054], [3.921, 30.451, 17.516], [3.921, 30.456, 20.741], [2.303, 31.387, 19.046], [2.3, 33.26, 17.519], [2.3, 33.25, 20.746], [3.918, 34.189, 19.056], [3.92, 36.067, 17.538], [3.921, 36.049, 20.763], [0.136, 19.217, 14.483], [-0.131, 16.058, 14.48], [0.098, 12.871, 14.481], [-0.029, 9.64, 14.475], [-0.077, 6.376, 14.47], [0.139, 3.144, 14.479], [-0.14, -0.047, 14.475], [1.618, 17.619, 11.928], [1.618, 14.416, 11.928], [1.618, 11.212, 11.928], [1.618, 8.009, 11.928], [1.618, 4.805, 11.928], [1.618, 1.602, 11.928], [1.618, 20.822, 11.928], [3.237, 16.017, 9.45], [3.237, 12.814, 9.45], [3.237, 9.61, 9.45], [3.237, 6.407, 9.45], [3.237, 3.204, 9.45], [3.237, 0.0, 9.45], [3.237, 19.221, 9.45], [1.618, 14.416, 6.956], [1.618, 11.212, 6.956], [1.618, 8.009, 6.956], [1.618, 4.805, 6.956], [1.618, 1.602, 6.956], [1.618, 20.822, 6.956], [1.618, 17.619, 6.956]]}}, {"contact_thickness": "5 planes", "contact_strains": [0.0083, -0.0021], "area_A2": 72.58, "weight": 0.5, "values": {"electron_barrier_eV": 0.284, "hole_barrier_eV": 1.663, "work_function_of_slab_underside_eV": 4.096, "vacuum_level_change_on_adding_sheet_eV": -0.093, "rigid_work_of_separation_J_per_m2": 0.451, "spacing_between_outer_planes_A": 3.066}, "largest_force_eV_per_A": 0.016, "structure_from_learned_potential": {"cell_A": [[3.237, 0.0, 0.0], [0.0, 22.424, 0.0], [0.0, 0.0, 30.269]], "symbols": ["Mo", "S", "Se", "Mo", "S", "Se", "Mo", "S", "Se", "Mo", "S", "Se", "Mo", "S", "Se", "Mo", "S", "Se", "Mo", "S", "Se", "Mo", "S", "Se", "In", "In", "In", "In", "In", "In", "In", "In", "In", "In", "In", "In", "In", "In", "In", "In", "In", "In", "In", "In", "In", "In", "In", "In", "In", "In", "In", "In", "In", "In", "In", "In", "In", "In", "In"], "positions_A": [[2.294, 14.575, 21.569], [2.296, 16.448, 20.049], [2.292, 16.438, 23.261], [3.91, 17.377, 21.578], [3.911, 19.25, 20.061], [3.911, 19.244, 23.268], [2.293, 20.183, 21.584], [2.294, 22.05, 20.056], [2.292, 22.052, 23.269], [3.91, 22.984, 21.583], [3.913, 24.852, 20.053], [3.912, 24.858, 23.264], [2.294, 25.79, 21.576], [2.292, 27.654, 20.039], [2.292, 27.661, 23.256], [3.911, 28.59, 21.567], [3.916, 30.458, 20.032], [3.913, 30.461, 23.248], [2.295, 31.393, 21.561], [2.294, 33.263, 20.033], [2.293, 33.259, 23.248], [3.911, 34.194, 21.564], [3.913, 36.067, 20.043], [3.913, 36.06, 23.252], [0.079, 19.218, 16.973], [-0.069, 16.054, 16.938], [0.066, 12.863, 16.959], [-0.033, 9.636, 16.939], [-0.048, 6.384, 16.941], [0.093, 3.155, 16.963], [-0.066, -0.041, 16.928], [1.618, 17.619, 14.421], [1.618, 14.416, 14.421], [1.618, 11.212, 14.421], [1.618, 8.009, 14.421], [1.618, 4.805, 14.421], [1.618, 1.602, 14.421], [1.618, 20.822, 14.421], [3.237, 16.017, 11.945], [3.237, 12.814, 11.945], [3.237, 9.61, 11.945], [3.237, 6.407, 11.945], [3.237, 3.204, 11.945], [3.237, 0.0, 11.945], [3.237, 19.221, 11.945], [1.618, 14.416, 9.475], [1.618, 11.212, 9.475], [1.618, 8.009, 9.475], [1.618, 4.805, 9.475], [1.618, 1.602, 9.475], [1.618, 20.822, 9.475], [1.618, 17.619, 9.475], [3.237, 12.814, 7.0], [3.237, 9.61, 7.0], [3.237, 6.407, 7.0], [3.237, 3.204, 7.0], [3.237, 0.0, 7.0], [3.237, 19.221, 7.0], [3.237, 16.017, 7.0]]}, "structure_after_dft": {"cell_A": [[3.237, 0.0, 0.0], [0.0, 22.424, 0.0], [0.0, 0.0, 30.269]], "symbols": ["Mo", "S", "Se", "Mo", "S", "Se", "Mo", "S", "Se", "Mo", "S", "Se", "Mo", "S", "Se", "Mo", "S", "Se", "Mo", "S", "Se", "Mo", "S", "Se", "In", "In", "In", "In", "In", "In", "In", "In", "In", "In", "In", "In", "In", "In", "In", "In", "In", "In", "In", "In", "In", "In", "In", "In", "In", "In", "In", "In", "In", "In", "In", "In", "In", "In", "In"], "positions_A": [[2.302, 14.58, 21.503], [2.3, 16.455, 19.987], [2.299, 16.438, 23.212], [3.916, 17.381, 21.522], [3.919, 19.25, 20.001], [3.919, 19.249, 23.221], [2.302, 20.185, 21.526], [2.299, 22.046, 19.99], [2.299, 22.061, 23.214], [3.916, 22.987, 21.514], [3.92, 24.847, 19.972], [3.919, 24.869, 23.193], [2.302, 25.792, 21.492], [2.298, 27.654, 19.948], [2.299, 27.67, 23.174], [3.916, 28.595, 21.475], [3.92, 30.464, 19.94], [3.919, 30.466, 23.164], [2.302, 31.399, 21.47], [2.298, 33.274, 19.946], [2.299, 33.26, 23.173], [3.915, 34.2, 21.483], [3.919, 36.078, 19.968], [3.919, 36.058, 23.19], [0.082, 19.222, 16.911], [-0.073, 16.043, 16.9], [0.041, 12.846, 16.907], [0.004, 9.627, 16.9], [-0.058, 6.389, 16.896], [0.084, 3.172, 16.907], [-0.097, -0.025, 16.9], [1.618, 17.619, 14.441], [1.618, 14.416, 14.441], [1.618, 11.212, 14.441], [1.618, 8.009, 14.441], [1.618, 4.805, 14.441], [1.618, 1.602, 14.441], [1.618, 20.822, 14.441], [3.237, 16.017, 11.987], [3.237, 12.814, 11.987], [3.237, 9.61, 11.987], [3.237, 6.407, 11.987], [3.237, 3.204, 11.987], [3.237, 0.0, 11.987], [3.237, 19.221, 11.987], [1.618, 14.416, 9.569], [1.618, 11.212, 9.569], [1.618, 8.009, 9.569], [1.618, 4.805, 9.569], [1.618, 1.602, 9.569], [1.618, 20.822, 9.569], [1.618, 17.619, 9.569], [3.237, 12.814, 7.152], [3.237, 9.61, 7.152], [3.237, 6.407, 7.152], [3.237, 3.204, 7.152], [3.237, 0.0, 7.152], [3.237, 19.221, 7.152], [3.237, 16.017, 7.152]]}}], "notes_on_the_results": {"notes": ["the sheet is polar, so its ionisation energy and affinity are those of the side that faces the contact; on the free sheet's far side the vacuum level differs from that side's by −0.74 eV, in r²SCAN"]}, "run_times": ["starting structure from the learned potential PET-MAD, 2 runs (52 to 59 atoms): 37 to 45 s each on 16 vCPUs (AMD EPYC).", "r²SCAN+rVV10 relaxation in our DFT code, 2 runs (52 to 59 atoms): 359 to 401 s each on 16 vCPUs (AMD EPYC, Intel Xeon).", "r²SCAN+rVV10 single point in our DFT code, 2 runs (52 to 59 atoms): 129 to 137 s each on 16 vCPUs (AMD EPYC).", "r²SCAN+rVV10 single points on the whole and its two parts in our DFT code, 2 runs (52 to 59 atoms): 218 to 565 s each on 16 vCPUs (AMD EPYC, Intel Xeon)."]}